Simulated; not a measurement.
{"formula": "TmPS", "space_group": "Pnma", "property": "phonon spectrum", "method": {"name": "harmonic phonons by finite displacements in r²SCAN", "program": "Our DFT code for the forces and phonopy 4.13 for the interpolation, with our own scripts for the force constants and sums", "known_error": "In our tests of r²SCAN on insulators without moments, the highest optical frequency at Γ, without any longitudinal shift, was typically 1.3% from the measured one (91 crystals) and the entropy at 298 K 1.2% (62), with nine in ten within about 6 and 4%, but one soft polar mode was 30% too low."}, "notes": ["The force constants are from frozen waves at 8 distinct wavevectors, on a superlattice that is at least 10 Å across.", "The sums over the modes are given whether or not the crystal survives to each temperature, and leave out anharmonicity and thermal expansion.", "The sums also lack the part of the 4f electrons that are held in the core.", "An instability between the calculated wavevectors could be missed, as could a weak one to a uniform strain.", "The Debye temperature is that of a Debye spectrum with the same mean frequency, and can lie far from the usual one, which rests on the sound waves.", "The dispersion's lines are in the reciprocal axes of the conventional cell, and run from Γ up to the wave that doubles the primitive cell. A point with * is interpolated, which is least sure for the lowest branches, and can make a real mode imaginary. Without the LO–TO splitting, its longitudinal modes may be too low at ζ = 0, and any interpolated point is less sure.", "Wavevectors q are in the reciprocal axes of the conventional cell.", "Our tests of these vibrations against measurement had no crystal with a partly filled 4f shell in the core.", "The remaining notes are on the crystal's structure and ground state.", "Tm is calculated as trivalent, with its 4f electrons held in the core, so their moment and levels are left out. Its PAW file is pslibrary's, regenerated with an added f projector that was set by agreement with VASP.", "Tm's empty 4f level may really lie below the conduction band, and narrow the gap."], "caution": "Some of these results are doubtful; see the notes after them.", "values": {"has_imaginary_modes": false, "highest_frequency_cm-1": 418, "optical_frequencies_at_gamma_cm-1": [44, 44, 57, 58, 60, 62, 73, 74, 86, 86, 88, 89, 91, 98, 107, 108, 112, 113, 114, 115, 115, 118, 122, 122, 124, 125, 131, 205, 223, 223, 226, 232, 233, 234, 239, 239, 243, 246, 250, 250, 251, 252, 252, 253, 256, 261, 264, 266, 267, 273, 275, 278, 278, 278, 279, 289, 289, 312, 313, 316, 317, 355, 356, 388, 389, 397, 397, 405, 405], "frequencies_at_zone_boundary_cm-1": {"q = (0, 0, 1/2)": [26, 26, 26, 26, 50, 50, 60, 60, 68, 68, 68, 68, 87, 87, 88, 88, 109, 109, 110, 110, 115, 115, 117, 117, 122, 122, 122, 122, 125, 125, 223, 223, 229, 229, 234, 234, 239, 239, 245, 245, 250, 250, 250, 250, 252, 252, 253, 253, 264, 264, 270, 270, 276, 276, 277, 277, 279, 279, 289, 289, 312, 312, 316, 316, 355, 355, 388, 388, 397, 397, 405, 405], "q = (0, 1/2, 0)": [67, 67, 81, 81, 84, 84, 85, 85, 89, 89, 93, 93, 101, 101, 103, 103, 124, 124, 128, 128, 130, 130, 133, 133, 139, 139, 141, 141, 207, 207, 209, 209, 220, 220, 221, 221, 225, 225, 235, 235, 242, 242, 247, 247, 250, 250, 257, 257, 264, 264, 267, 267, 287, 287, 297, 297, 304, 304, 305, 305, 307, 307, 317, 317, 400, 400, 401, 401, 405, 405, 405, 405], "q = (1/2, 0, 0)": [69, 69, 75, 75, 83, 83, 86, 86, 88, 88, 95, 95, 100, 100, 105, 105, 109, 109, 119, 119, 126, 126, 129, 129, 133, 133, 164, 164, 204, 204, 206, 206, 227, 227, 231, 231, 231, 231, 236, 236, 244, 244, 249, 249, 249, 249, 251, 251, 263, 263, 273, 273, 288, 288, 290, 290, 302, 302, 304, 304, 312, 312, 316, 316, 367, 367, 393, 393, 407, 407, 415, 415], "q = (1/2, 0, 1/2)": [71, 71, 75, 75, 75, 75, 88, 88, 93, 93, 95, 95, 100, 100, 103, 103, 109, 109, 120, 120, 126, 126, 128, 128, 134, 134, 163, 163, 204, 204, 206, 206, 227, 227, 230, 230, 231, 231, 238, 238, 239, 239, 248, 248, 253, 253, 254, 254, 263, 263, 271, 271, 289, 289, 290, 290, 303, 303, 303, 303, 312, 312, 316, 316, 367, 367, 393, 393, 407, 407, 415, 415], "q = (0, 1/2, 1/2)": [73, 73, 74, 74, 84, 84, 84, 84, 93, 93, 93, 93, 100, 100, 102, 102, 126, 126, 128, 128, 131, 131, 131, 131, 140, 140, 140, 140, 207, 207, 209, 209, 219, 219, 221, 221, 226, 226, 235, 235, 239, 239, 247, 247, 253, 253, 262, 262, 262, 262, 264, 264, 288, 288, 297, 297, 304, 304, 305, 305, 307, 307, 317, 317, 400, 400, 401, 401, 405, 405, 405, 405], "q = (1/2, 1/2, 0)": [84, 84, 84, 84, 93, 93, 93, 93, 96, 96, 96, 96, 100, 100, 100, 100, 152, 152, 152, 152, 158, 158, 158, 158, 181, 181, 181, 181, 202, 202, 202, 202, 218, 218, 218, 218, 236, 236, 236, 236, 243, 243, 243, 243, 254, 254, 254, 254, 271, 271, 271, 271, 277, 277, 277, 277, 314, 314, 314, 314, 330, 330, 330, 330, 402, 402, 402, 402, 416, 416, 416, 416], "q = (1/2, 1/2, 1/2)": [84, 84, 84, 84, 93, 93, 93, 93, 96, 96, 96, 96, 100, 100, 100, 100, 152, 152, 152, 152, 158, 158, 158, 158, 181, 181, 181, 181, 202, 202, 202, 202, 218, 218, 218, 218, 234, 234, 234, 234, 246, 246, 246, 246, 254, 254, 254, 254, 270, 270, 270, 270, 277, 277, 277, 277, 314, 314, 314, 314, 330, 330, 330, 330, 402, 402, 402, 402, 416, 416, 416, 416]}, "dispersion_cm-1": {"(ζ, 0, 0)": {"ζ = 0": [0, 0, 0, 44, 44, 57, 58, 60, 62, 73, 74, 86, 86, 88, 89, 91, 98, 107, 108, 112, 113, 114, 115, 115, 118, 122, 122, 124, 125, 131, 205, 223, 223, 226, 232, 233, 234, 239, 239, 243, 246, 250, 250, 251, 252, 252, 253, 256, 261, 264, 266, 267, 273, 275, 278, 278, 278, 279, 289, 289, 311, 313, 315, 317, 355, 356, 388, 389, 397, 397, 405, 405], "ζ = 1/4*": [40, 42, 61, 68, 70, 77, 78, 78, 83, 88, 88, 92, 96, 102, 103, 106, 107, 107, 108, 112, 115, 118, 122, 125, 130, 131, 145, 146, 156, 157, 203, 218, 226, 228, 230, 232, 233, 236, 238, 242, 243, 244, 246, 249, 253, 253, 256, 258, 258, 265, 266, 269, 273, 275, 289, 290, 290, 291, 293, 293, 312, 313, 316, 318, 364, 364, 395, 395, 395, 395, 410, 410], "ζ = 1/2": [69, 69, 75, 75, 83, 83, 86, 86, 88, 88, 95, 95, 100, 100, 105, 105, 109, 109, 119, 119, 126, 126, 129, 129, 133, 133, 164, 164, 204, 204, 206, 206, 227, 227, 231, 231, 231, 231, 236, 236, 244, 244, 249, 249, 249, 249, 251, 251, 263, 263, 273, 273, 288, 288, 290, 290, 302, 302, 304, 304, 312, 312, 316, 316, 367, 367, 393, 393, 407, 407, 415, 415]}, "(0, ζ, 0)": {"ζ = 0": [0, 0, 0, 44, 44, 57, 58, 60, 62, 73, 74, 86, 86, 88, 89, 91, 98, 107, 108, 112, 113, 114, 115, 115, 118, 122, 122, 124, 125, 131, 205, 223, 223, 226, 232, 233, 234, 239, 239, 243, 246, 250, 250, 251, 252, 252, 253, 256, 261, 264, 266, 267, 273, 275, 278, 278, 278, 279, 289, 289, 311, 313, 315, 317, 355, 356, 388, 389, 397, 397, 405, 405], "ζ = 1/4*": [40, 47, 61, 71, 73, 78, 80, 81, 84, 85, 87, 90, 95, 95, 98, 104, 104, 108, 110, 112, 114, 122, 124, 128, 129, 132, 134, 135, 161, 163, 205, 219, 219, 225, 226, 228, 233, 237, 238, 239, 245, 248, 250, 251, 253, 254, 259, 259, 259, 262, 268, 272, 280, 281, 282, 282, 282, 284, 300, 301, 308, 310, 318, 319, 373, 374, 396, 396, 400, 400, 409, 409], "ζ = 1/2": [67, 67, 81, 81, 84, 84, 85, 85, 89, 89, 93, 93, 101, 101, 103, 103, 124, 124, 128, 128, 130, 130, 133, 133, 139, 139, 141, 141, 207, 207, 209, 209, 220, 220, 221, 221, 225, 225, 235, 235, 242, 242, 247, 247, 250, 250, 257, 257, 264, 264, 267, 267, 287, 287, 297, 297, 304, 304, 305, 305, 307, 307, 317, 317, 400, 400, 401, 401, 405, 405, 405, 405]}, "(0, 0, ζ)": {"ζ = 0": [0, 0, 0, 44, 44, 57, 58, 60, 62, 73, 74, 86, 86, 88, 89, 91, 98, 107, 108, 112, 113, 114, 115, 115, 118, 122, 122, 124, 125, 131, 205, 223, 223, 226, 232, 233, 234, 239, 239, 243, 246, 250, 250, 251, 252, 252, 253, 256, 261, 264, 266, 267, 273, 275, 278, 278, 278, 279, 289, 289, 311, 313, 315, 317, 355, 356, 388, 389, 397, 397, 405, 405], "ζ = 1/4*": [13, 14, 27, 38, 38, 58, 61, 62, 63, 70, 72, 73, 87, 88, 88, 89, 108, 108, 109, 112, 113, 115, 115, 116, 118, 122, 122, 124, 125, 128, 223, 223, 225, 227, 231, 233, 234, 239, 239, 244, 247, 250, 250, 251, 252, 252, 252, 254, 262, 266, 266, 270, 273, 274, 278, 278, 278, 282, 289, 289, 312, 313, 316, 316, 355, 355, 388, 389, 397, 397, 405, 405], "ζ = 1/2": [26, 26, 26, 26, 50, 50, 60, 60, 68, 68, 68, 68, 87, 87, 88, 88, 109, 109, 110, 110, 115, 115, 117, 117, 122, 122, 122, 122, 125, 125, 223, 223, 229, 229, 234, 234, 239, 239, 245, 245, 250, 250, 250, 250, 252, 252, 253, 253, 264, 264, 270, 270, 276, 276, 277, 277, 279, 279, 289, 289, 312, 312, 316, 316, 355, 355, 388, 388, 397, 397, 405, 405]}}, "density_of_states": {"bin_width_cm-1": 25, "percent_of_modes": [0, 1, 4, 14, 9, 9, 3, 1, 6, 14, 12, 7, 8, 1, 1, 4, 6]}, "mean_frequency_cm-1": 215, "mean_frequency_by_element_cm-1": {"Tm": 110, "P": 270, "S": 264}, "debye_temperature_of_the_mean_frequency_K": 412, "widest_gap_cm-1": 24, "branch_groups": [{"branches": 64, "range_cm-1": [0, 331], "kinetic_energy_percent": {"S": 37, "Tm": 37, "P": 25}}, {"branches": 8, "range_cm-1": [355, 418], "kinetic_energy_percent": {"P": 100}}], "zero_point_energy_meV_per_atom": 39.9, "vibrational_free_energy_meV_per_atom": {"50 K": 40, "100 K": 37, "200 K": 22, "298 K": -3, "600 K": -122, "1000 K": -337}, "vibrational_entropy_J_per_K_mol_atoms": {"50 K": 2.5, "100 K": 8.6, "200 K": 20.2, "298 K": 28.7, "600 K": 45.2, "1000 K": 57.7}, "isochoric_heat_capacity_J_per_K_mol_atoms": {"50 K": 5.4, "100 K": 12.7, "200 K": 20.1, "298 K": 22.5, "600 K": 24.3, "1000 K": 24.7}, "isochoric_specific_heat_at_298_K_J_per_g_K": 0.291, "mean_on_site_force_constant_N_per_m": {"Tm": 139, "P": 152, "S": 136}, "rms_displacement_along_one_axis_at_298_K_Å": {"Tm": 0.072, "P": 0.082, "S": 0.072}, "rms_displacement_along_one_axis_at_0_K_Å": {"Tm": 0.032, "P": 0.049, "S": 0.046}, "rms_displacement_by_axis_at_298_K_Å": {"Tm": {"a": 0.069, "b": 0.068, "c": 0.078}, "P": {"a": 0.087, "b": 0.08, "c": 0.079}, "S": {"a": 0.071, "b": 0.07, "c": 0.076}}}, "structure": {"cell": {"a": 5.278, "b": 5.251, "c": 16.497}, "sites": [["Tm", "4c", 0.0119, 0.25, 0.1462], ["Tm", "4c", 0.4856, 0.25, 0.8617], ["P", "8d", 0.2095, 0.5355, 0.9974], ["S", "4c", 0.0086, 0.25, 0.3154], ["S", "4c", 0.487, 0.25, 0.6889]], "relaxed_in": "r²SCAN", "starting_structure": "a calculated one from the Materials Project"}, "ground_state": {"method": "r²SCAN", "program": "our DFT code", "energy_above_hull_meV_per_atom": 0, "magnetic_order_without_4f_moments": "none"}, "notes_on_the_results": {"notes": ["No Born charges could be had, so the LO–TO splitting is left out near Γ, and the top of each band of modes may be too low. So may the highest frequency, and any gap between the bands may be too wide or not be real.", "The zone's boundary is listed only where a wave doubles the cell. The softest mode there has 75% of its kinetic energy on Tm, 14% on S and 11% on P, and moves the atoms mostly along b.", "The remaining notes are on the crystal's structure and ground state.", "In r²SCAN, a gap as narrow as this crystal's is often half the real one, or less."]}, "run_times": {"this_property": ["Our DFT code, r²SCAN single point, 94 runs: from 12 s (24 atoms, 128 k-points) to 3.0 min (48 atoms, 64 k-points) on 16 vCPUs, summing to 89 min.", "phonopy, phonon spectrum and thermal properties from given force constants (24 atoms): 2 s on 4 vCPUs (AMD EPYC).", "phonopy, phonon density of states from given force constants (24 atoms): 3 s on 4 vCPUs (AMD EPYC).", "phonopy, phonon dispersion from given force constants (24 atoms): 2 s on 4 vCPUs (AMD EPYC).", "Together these used 24 vCPU-hours."]}}